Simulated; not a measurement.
{"formula": "Y6In2N", "space_group": "Fm-3m", "property": "Bader charges", "method": {"name": "r²SCAN, with Bader's analysis of the density", "program": "our DFT code", "known_error": "In our tests on over 100 crystals, our DFT code's and VASP's mean charges of an element differed by 0.01 e in the median, and by about 0.3 e at most, in perchlorates, where our DFT code's match a calculation with all the electrons."}, "notes": ["A Bader charge is not an oxidation state: in a salt it's usually smaller, and in an alloy it also counts how the atoms share the space.", "Our own script averages the atoms' charges, and gives any maximum of the density on a bond between two like atoms of a non-metal or metalloid to those atoms.", "Electrons between the atoms, as in an electride, count as an atom's unless the density has a maximum there."], "caution": "The crystal's structure or ground state is in some doubt; see the notes after the results.", "structure": {"cell": {"a": 9.72}, "sites": [["Y", "24e", 0.244, 0, 0], ["In", "8c", 0.25, 0.25, 0.25], ["N", "4a", 0, 0, 0]], "relaxed_in": "r²SCAN", "starting_structure": "a calculated one from the Alexandria database"}, "values": {"mean_charges_e": {"Y": 1.26, "In": -2.38, "N": -2.14}, "mean_basin_volumes_Å3": {"Y": 19.8, "In": 44.7, "N": 15.5}, "electrons_outside_the_atoms_per_formula_unit": 0.66}, "ground_state": {"method": "r²SCAN", "program": "our DFT code", "energy_above_hull_meV_per_atom": 61, "magnetic_order": "ferromagnetic", "kind_of_order_is_decided_in_this_method": false}, "notes_on_the_results": {"notes": ["The density has maxima away from the nuclei, whose 0.66 electrons per formula unit belong to no atom.", "The basins leave out 3% of the cell, where the density is under 0.001 electrons per bohr³ or belongs to no atom.", "The remaining notes are on the crystal's structure and ground state.", "DFT often gives a metal weak moments that the real one lacks, so this one's may not be real."]}, "run_times": {"this_property": ["Our DFT code, r²SCAN single point with Bader charges (9 atoms, 7×7×7 k-mesh, spin-polarised): 30 s on 4 vCPUs (AMD EPYC)."]}}